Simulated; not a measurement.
{"formula": "MgCd2ZnSe4", "space_group": "I-4", "property": "surface energy and band edges", "of": {"face": "(1 1 0)", "terminations": ["CdZnSe2, with Se at 1.99 Å beneath it as cut", "Se, with MgCd at 0.12 Å beneath it as cut"]}, "method": {"name": "r²SCAN+rVV10 on a slab, with HSE06 for the band edges that are marked so", "program": "dft", "known_error": "In our tests on ten faces, ionisation energies were on average 0.4 eV off in HSE06 and 0.8 in r²SCAN, and up to 1.1 and 1.7 too low (MgO), and seven faces' affinities 0.3 and 0.4 eV off on average, and up to 0.9 and 1.2; the surface energy is untested."}, "notes": ["Those differ slightly, which adds to the error of any difference between the runs, and can by itself fail a check.", "The cut breaks 4.0 Cd–Se (2.64 to 2.65 Å), 2.0 Mg–Se (2.56 Å) and 2.0 Zn–Se (2.45 Å) bonds per nm², for the two new faces together.", "The slab's two sides differ, so its energy and stress are their means, and any pair of numbers is in the order of the terminations.", "The slab is bare and stoichiometric. A learned potential (PET-OMat) chose its cut and starting positions, from which r²SCAN+rVV10 relaxed it, with its middle held. A reconstruction may have been missed.", "The remaining notes are on the crystal's structure and ground state.", "The gap in r²SCAN+rVV10 is typically 20 to 30% too narrow, by our tests."], "structure": {"cell": {"a": 5.946, "c": 11.843}, "sites": [["Mg", "2a", 0, 0, 0], ["Cd", "2b", 0, 0, 0.5], ["Cd", "2c", 0, 0.5, 0.25], ["Zn", "2d", 0, 0.5, 0.75], ["Se", "8g", 0.2299, 0.2579, 0.8716]], "relaxed_in": "r²SCAN+rVV10", "starting_structure": "a calculated one from the Open Quantum Materials Database", "slab": {"atoms": 40, "thickness_A": 21.0, "surface_cell": {"a": 7.26, "b": 7.26, "gamma": 109.2}}}, "values": {"mean_surface_energy_J_per_m2": 0.53, "ionisation_energy_eV": [6.26, 6.05], "electron_affinity_eV": [4.53, 4.33], "ionisation_energy_hse06_eV": [6.55, 6.36], "electron_affinity_hse06_eV": [4.33, 4.13], "mean_tensile_surface_stress_averaged_over_directions_N_per_m": 0.3, "outer_atoms_move_out_from_slab_middle_A": [{"Se": 0.19, "Cd": -0.48, "Zn": -0.52}, {"Se": 0.16}]}, "ground_state": {"method": "r²SCAN+rVV10", "program": "dft", "energy_above_hull_meV_per_atom": 12, "magnetic_order": "none"}, "run_times": {"this_property": ["The learned potential PET-OMat, first guess at the structure, which DFT may not use (8 atoms): 8 s on 4 vCPUs (Intel Xeon).", "The learned potential PET-OMat, screening and relaxations of candidate slabs, 3 runs (at most 128 atoms): from 49 s (1 face) to 4.3 min (14 faces) on 16 vCPUs, summing to 6.5 min.", "r²SCAN+rVV10 single point, 13 runs: from 19 s (40 atoms, 3 k-points, cell with vacuum) to 6.6 min (64 atoms, 49 k-points, cell with vacuum) on 16 vCPUs, summing to 18 min.", "r²SCAN+rVV10 single point, 7 runs: from 7 s (8 atoms, 54 k-points) to 85 s (16 atoms, 45 k-points) on 4 vCPUs, summing to 4.6 min.", "r²SCAN+rVV10 relaxation in a fixed cell, 5 runs (cell with vacuum): from 18 s (24 atoms, 9 k-points, 5 steps) to 77 s (64 atoms, 3 k-points, 4 steps) on 16 vCPUs (AMD EPYC), summing to 3.5 min.", "r²SCAN+rVV10 relaxation in a fixed cell (40 atoms, 3 k-points, cell with vacuum, 4 steps): 72 s on 4 vCPUs (Intel Xeon 6975P-C).", "r²SCAN+rVV10 single point with band energies, 3 runs (cell with vacuum): from 61 s (32 atoms, 16 k-points, bands at 38 k-points) to 3.8 min (64 atoms, 8 k-points, bands at 22 k-points) on 16 vCPUs (AMD EPYC), summing to 6.0 min.", "r²SCAN+rVV10 single point with band energies, 2 runs (8 atoms, bands at 1 k-point): 7 s (32 k-points) and 9 s (4×4×4 k-mesh) on 4 vCPUs (AMD EPYC).", "HSE06 single point (8 atoms, 4×4×4 k-mesh): 19 s on 16 vCPUs (AMD EPYC).", "HSE06 single point, 4 runs (cell with vacuum): from 7.2 min (24 atoms, 9 k-points) to 1.7 h (48 atoms, 4 k-points) on 16 vCPUs, summing to 2.5 h.", "r²SCAN+rVV10 relaxation in a fixed cell, 2 runs (cell with vacuum): 4.2 min (48 atoms, 4 k-points, 4 steps) and 27 min (64 atoms, 9 k-points, 6 steps) on 16 vCPUs (AMD EPYC).", "r²SCAN+rVV10 single point, 3 runs (cell with vacuum): from 63 s (48 atoms, 4 k-points) to 8.1 min (64 atoms, 16 k-points) on 16 vCPUs (AMD EPYC), summing to 14 min.", "r²SCAN+rVV10 single point with band energies (64 atoms, 16 k-points, bands at 20 k-points, cell with vacuum): 20 min on 16 vCPUs (AMD EPYC).", "Together these used 67 vCPU-hours.", "These runs were for 4 cuts of its faces together."]}}